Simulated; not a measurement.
{"formula": "AgInSe2", "space_group": "I-42d", "property": "an insulator's quasiparticle gap, as photoemission measures it", "method": {"name": "G₀W₀, starting from the crystal as relaxed in r²SCAN+rVV10", "program": "dft", "settings": {"start": "PBE"}, "in_general": "One step of many-body perturbation theory corrects a starting functional's band edges for screened exchange and correlation. Excitons, phonons and spin–orbit coupling, which usually lower absorption edges, are left out. Started from r²SCAN it averaged 0.1 eV above 24 simple solids' measured gaps, and started from HSE06 0.3, scattering by 0.2. From r²SCAN, shallow filled d levels left gaps too narrow, by 1.4 eV in CuCl and 0.5 in ZnO, probably partly because our basis is incomplete. The DFT code calculates the quasiparticle levels. Our own scripts extrapolate them in plane waves and k-points, interpolate the corrections onto the crystal's denser bands, and for heavy atoms may estimate spin–orbit coupling from its effect in r²SCAN."}, "values": {"band_gap_by_G₀W₀_from_PBE_in_eV": null, "least_direct_gap_by_G₀W₀_from_PBE_in_eV": null, "excess_of_the_least_direct_gap_over_the_band_gap_by_G₀W₀_from_PBE_in_eV": null}, "structure": {"cell": {"a": 6.124, "c": 11.774}, "sites": [["Ag", "4a", 0, 0, 0], ["In", "4b", 0, 0, 0.5], ["Se", "8d", 0.2556, 0.25, 0.125]], "relaxed_in": "r²SCAN+rVV10", "starting_structure": "a measured one from the Crystallography Open Database"}, "notes_on_the_results": {"notes": ["G₀W₀ from PBE: no result, since PBE leaves this crystal with no gap, or one under 0.1 eV, and so would screen it as a metal. It counts as no value, but on 64 k-points and with nothing extrapolated, the start's gap was 0.00 eV, and G₀W₀'s was −0.72."]}, "run_times": {"this_calculation": ["PBE ground state for G₀W₀, with its SCF unconverged (8 atoms, 32 k-points): 31 s on 4 vCPUs (Intel Xeon).", "G₀W₀@PBE quasiparticle energies with their ground state (8 atoms, 4×4×4 k-mesh, 565 bands, 100 eV screening cutoff): 8.6 min on 16 vCPUs (Intel Xeon).", "Together these used 2.3 vCPU-hours."]}}